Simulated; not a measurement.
{"formula": "MgGaVO4", "space_group": "P4_1", "property": "altermagnetism and spin splitting", "method": {"name": "r²SCAN+U (U = 1 eV on V)", "program": "dft", "known_error": "Its classing of a given order agreed with a second analysis for all 137 antiferromagnets in our tests, so it is as sure as the calculated order and structure."}, "notes": ["The remaining notes are on the crystal's structure and ground state.", "In our tests on oxides, the gap in r²SCAN with a U missed measured ones by 0.5 eV on average, and was about as often too wide as too narrow.", "r²SCAN+U can choose the wrong magnetic order, or give one to a crystal that really has none.", "With a U, an order of the d orbitals can distort a crystal far more than it really does."], "caution": "The crystal's structure or ground state is in some doubt; see the notes after the results.", "values": {"is_altermagnet": false, "largest_spin_moment_within_a_sphere_μB": 1.53, "best_other_order_less_best_altermagnet_meV_per_magnetic_atom": -9.3}, "structure": {"cell": {"a": 5.97, "c": 8.302}, "sites": [["Mg", "4a", 0.2467, 0.2479, 0], ["Ga", "4a", 0.0012, 0.7533, 0.1239], ["V", "4a", 0.2525, 0.5005, 0.3765], ["O", "4a", 0.0207, 0.2431, 0.3871], ["O", "4a", 0.0246, 0.7503, 0.3639], ["O", "4a", 0.2374, 0.4808, 0.6152], ["O", "4a", 0.2521, 0.5248, 0.1318]], "relaxed_in": "r²SCAN+U (U = 1 eV on V)", "starting_structure": "a calculated one from the Open Quantum Materials Database"}, "ground_state": {"method": "r²SCAN+U", "program": "dft", "energy_above_hull_meV_per_atom": 33, "magnetic_order": "antiferromagnetic"}, "notes_on_the_results": {"notes": ["In the calculated order, spins are parallel out to 5.10 Å, and opposed in all of the V–V pairs at 5.13 Å and in all at 5.16 Å. The real crystal's pattern can be another.", "It isn't an altermagnet, since a translation takes one spin's atoms to the other's, which makes the two spins' bands the same at every k-point. Of the orders that were searched, the best altermagnet lies 9.3 meV per V higher. That compares the best order of each sort on the structure and k-points of the search's rougher runs, and so leaves out what each gains by relaxing.", "The remaining notes are on the crystal's structure and ground state.", "The crystal's relaxation began in space group P4_122 with 28 atoms in the primitive cell, and didn't keep that symmetry.", "The crystal lies 33 meV per atom above another structure of this formula, one from OQMD in space group P4_122."]}}